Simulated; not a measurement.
{"formula": "Cs2LiGa3F12", "space_group": "R-3m", "property": "spin–orbit splittings at the band edges", "method": {"name": "r²SCAN with spin–orbit coupling", "program": "dft", "known_error": "In our tests on 11 semiconductors with no atom heavier than tellurium, r²SCAN's split-off energies were typically 5% under the measured ones (in Carrier and Wei, arXiv:cond-mat/0403409), while its gaps are usually too narrow, and its spin splittings have had only one test against measurement (Sakano et al., arXiv:1205.3005)."}, "notes": ["The bands, and so the gap, were made self-consistent with spin–orbit coupling, with no atom moved.", "The crystal has an inversion, which with time reversal keeps every level twofold, so no band's spins are split.", "Coordinates of k are in the reciprocal axes of the conventional cell.", "The remaining notes are on the crystal's structure and ground state.", "The gap of a halide in r²SCAN is typically 25 to 35% too narrow, by our tests."], "structure": {"cell": {"a": 7.249, "c": 17.523}, "sites": [["Cs", "6c", 0, 0, 0.37], ["Li", "3a", 0, 0, 0], ["Ga", "9d", 0.5, 0, 0.5], ["F", "18h", 0.1281, 0.8719, 0.1872], ["F", "18h", 0.1338, 0.8662, 0.9346]], "relaxed_in": "r²SCAN", "starting_structure": "a calculated one from the Alexandria database"}, "values": {"r²SCAN_gap_without_the_coupling_eV": 6.61, "r²SCAN_gap_with_the_coupling_eV": 6.61, "valence_top_at": "near k = (0.26, 0, 1.31)", "conduction_bottom_at": "Γ", "valence_spin_splitting_meV": 0, "valence_spin_splitting_coefficient_α_eV_Å": 0, "conduction_spin_splitting_meV": 0, "conduction_spin_splitting_coefficient_α_eV_Å": 0}, "ground_state": {"method": "r²SCAN", "program": "dft", "energy_above_hull_meV_per_atom": 0, "magnetic_order": "none"}, "notes_on_the_results": {"notes": ["Without the coupling, neither edge is a threefold level that lies clear of the other bands, so no split-off energy is given."]}, "run_times": {"this_property": ["r²SCAN+SOC single point with band energies (18 atoms, 50 k-points, with a search for the band edges over many further k-points): 10 s on 16 vCPUs (AMD EPYC)."]}}